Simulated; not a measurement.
{"formula": "Ti6C2O3N", "space_group": "C2/m", "property": "electric field gradients and quadrupole couplings", "method": {"name": "r²SCAN", "program": "dft", "known_error": "In our tests on 74 crystals, 83 quadrupole couplings of various elements lay typically 10% from the measured ones, and within 25% four times in five, though small ones can be far off."}, "notes": ["The gradients are for atoms at rest. Vzz is the tensor's principal value of largest size. A coupling is the size of eQVzz/h, for the isotope's tabulated quadrupole moment Q (Stone, IAEA, INDC(NDS)-0833, 2021). A site's number counts its element's sites in the structure's order."], "caution": "Some of these results are doubtful; see the notes after them.", "structure": {"cell": {"a": 5.228, "b": 9.054, "c": 5.304, "beta": 109.17}, "sites": [["Ti", "4i", 0.2385, 0, 0.2251], ["Ti", "8j", 0.2438, 0.3315, 0.2261], ["C", "4g", 0, 0.1667, 0], ["O", "2c", 0, 0, 0.5], ["O", "4h", 0, 0.3333, 0.5], ["N", "2b", 0, 0.5, 0]], "relaxed_in": "r²SCAN", "starting_structure": "a calculated one from the Alexandria database"}, "values": {"sites": {"Ti1": {"Vzz_1e21_V_per_m2": 2.4, "asymmetry": 0.59, "isotope": "49Ti", "quadrupole_coupling_size_MHz": 14.3, "highest_NQR_line_MHz": 2.96}, "Ti2": {"Vzz_1e21_V_per_m2": 2.39, "asymmetry": 0.61, "isotope": "49Ti", "quadrupole_coupling_size_MHz": 14.3, "highest_NQR_line_MHz": 2.94}, "C": {"Vzz_1e21_V_per_m2": 0.25, "asymmetry": 0.04}, "O1": {"Vzz_1e21_V_per_m2": 0.37, "asymmetry": 0.98, "isotope": "17O", "quadrupole_coupling_size_MHz": 0.226, "highest_NQR_line_MHz": 0.06}, "O2": {"Vzz_1e21_V_per_m2": -0.29, "asymmetry": 0.24, "isotope": "17O", "quadrupole_coupling_size_MHz": 0.182, "highest_NQR_line_MHz": 0.054}, "N": {"Vzz_1e21_V_per_m2": 0.7, "asymmetry": 0.07, "Vzz_axis": "at 60° to its shortest bond (to Ti)", "isotope": "14N", "quadrupole_coupling_size_MHz": 0.344, "highest_NQR_line_MHz": 0.264}}}, "ground_state": {"method": "r²SCAN", "program": "dft", "energy_above_hull_meV_per_atom": 6, "magnetic_order": "none"}, "notes_on_the_results": {"notes": ["By Löwdin's projections, N's p orbital along the axis of Vzz holds 1.43 electrons, and the two across it 1.43 each on average. These counts move charge from anions to cations, so they compare only between sites with like neighbours, and to about 0.03 electron. In our tests an imbalance of under 0.2 electron followed the gradient poorly.", "At Ti1, Ti2, C, O1 and O2, a coarser mesh of k-points may change the gradient by up to a quarter, or by 0.04 × 10²¹ V/m² where it is small.", "Where the asymmetry is near 1, Vzz's sign and axis say little."]}, "run_times": {"this_property": ["r²SCAN single point with electric field gradients, 2 runs (12 atoms): 12 s (768 k-points) and 18 s (12×12×12 k-mesh) on 16 vCPUs (AMD EPYC).", "r²SCAN single point (12 atoms, 768 k-points): 14 s on 16 vCPUs (AMD EPYC).", "Together these used 12 vCPU-minutes."]}}